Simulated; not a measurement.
{"subject": "Diffusion of one Y adatom on bare α-Al₂O₃(0001)", "series": ["Adatoms on bare α-Al₂O₃(0001), in which the adatom changes", "Y adatoms on bare faces of compounds and semiconductors, in which the substrate changes"], "substrate": "The cell has Al₅₆O₈₄ and one adatom, in 12.58 × 12.58 Å at 120°, and is 22.3 Å high. The slab was cut from the bulk crystal, with 4 Al–O₃–Al layers, of which the lowest is held. Its back is bare. Its lattice constants are r²SCAN+rVV10's. The clean slab was relaxed in each semilocal method, also from one random shake, which found nothing lower by over 0.02 eV.", "method": {"r²SCAN+rVV10": "Plane-wave PAW in the DFT code, with a cutoff of 570 eV (the middle of a smooth one), 2 × 2 k-points centred on Γ, Gaussian smearing of 0.01 eV extrapolated to zero, and a dipole correction. Spin is collinear, with a free moment. Each site and saddle is converged to 0.03 eV/Å on DFT's own forces, and each saddle's DFT curvature along its path is negative or nearly zero, unless a doubt says otherwise. Forces had an SCF tolerance of 1e-6 eV an atom, which is looser than the default. Each energy had the default, and the program's search for lower electronic states.", "rev-vdW-DF2": "Converged in the same way in the same cell, with a cutoff of 510 eV. Its points began at r²SCAN+rVV10's, and it had no search of its own for other sites or paths.", "PBEsol": "Converged in the same way in the same cell, with a cutoff of 510 eV. Its points began at r²SCAN+rVV10's, and it had no search of its own for other sites or paths.", "HSE06+D3(BJ)": "Single points on r²SCAN+rVV10's structures, at 510 eV, with the search for lower electronic states. D3 has its published weights, under which its coefficients can jump along a path, so the barriers are HSE06's without it. Only each route's highest saddle was repeated.", "search": "The learned potential PET-MAD-S v1.6.0 and then PET-OMat-S v1.0.0, corrected to this case's 119 r²SCAN+rVV10 points, proposed the structures. From 11 unlike places it found 7 sites and traced 44 paths between sites. Exchange with the surface's atoms isn't covered. Every energy here is DFT's, but which sites a saddle joins, and the stability of each point in other directions, rest on that corrected potential. Routes that stop at a minimum beneath the surface weren't sought.", "left_out": "The energies have no zero-point or thermal part, and no spin–orbit coupling. The cell is neutral, and the surface has no defects but those named."}, "known_errors": ["Against 87 measured barriers on flat faces, mostly of metals, r²SCAN+rVV10's median error is 26% (0.08 eV), more often too high than too low, which misses our mark of 20%. Between cases that share an adatom or a substrate and differ by over 0.1 eV, it has the right order in 169 of 186 pairs, with a mean error of 47% of the mean difference. The measurements have errors too, and those of different laboratories sometimes differ severalfold. Only 9 of them aren't on metals (Ge(001), Si(001), TiO2(110), graphene), and there the median error is 31% (0.09 eV), or 26% in PBEsol.", "Against 26 measured adsorption energies of metal atoms, nearly all on metals, r²SCAN+rVV10's median error is 26% (0.53 eV; always guessing the measured median gives 15%), and it binds too strongly in 21. That misses our mark of 10%.", "A harder search from other starts, begun on another potential, was made for 19 random cases of this sort (4 slower ones, on the less symmetric faces above all, had not ended, and may do worse). It changed 1 of 18 barriers by over 0.03 eV (+0.12 eV), and 3 more had a value in only one of the searches. Rearranged structures are only met by chance, and it met one over 0.1 eV below the usual search's lowest in 4 of those cases. In one its lowest site was 0.1 eV (3%) lower.", "Thicker or wider slabs of this sort weren't tried with an adatom."], "meanings": "An adsorption energy is from the clean slab and the free atom, and is negative where the atom binds. A barrier for hopping is the highest saddle on the lowest route that was found from the adatom's lowest site to a copy of it, less that site's energy. A structure counts as rearranged, and not as a site, if an atom of the slab has left its place, or if the adatom lies over 2 Å below where it would touch the slab from above (by covalent radii).", "doubts": ["Some of these results are doubtful; see the notes after them."], "energies_eV": {"adsorption energy": {"r²SCAN+rVV10": -4.479, "rev-vdW-DF2": -4.162, "PBEsol": -4.194, "HSE06+D3(BJ)": -4.286}, "adsorption energy in the rearranged structure": {"r²SCAN+rVV10": -4.55}}, "not_found": ["r²SCAN+rVV10 has no barrier for hopping in the easiest direction, as its search ended with no route whose site and highest saddle it had both matched to converged ones."], "agreement_between_methods": ["The adsorption energy spans 0.317 eV among these 4 methods, or 7% of their mean size.", "They agree on the sign of each energy that more than one of them gives."], "sites_and_saddles_in_r²SCAN+rVV10": {"lowest site": {"nearest_neighbours_A": "2 O at 2.21, 1 O at 2.22, 1 Al at 3.03, 3 Al at 3.04", "height_over_the_clean_slab's_outermost_atom_A": 1.53, "most_displaced_atom_of_the_slab": "Al, by 0.40 Å", "adatom's_Bader_charge_e": 1.67, "adatom's_Hirshfeld_moment_muB": 0.36, "cell's_moment_muB": 1.0, "highest_filled_and_lowest_empty_level_at_the_sampled_k_points_from_the_vacuum_eV": {"r²SCAN+rVV10": [-4.16, -2.51], "HSE06+D3(BJ)": [-4.39, -2.39]}, "atoms_around_the_adatom_A": "Y 0.00 0.00 0.00; O 1.39 -0.49 -1.65; O -0.28 1.45 -1.65; O -1.12 -0.96 -1.66; Al 0.00 0.00 -3.03; Al 2.76 0.55 -1.14; Al -1.86 2.11 -1.14; Al -0.91 -2.67 -1.14; O 2.40 2.13 -1.70; O 0.64 -3.15 -1.70; O -3.06 1.01 -1.71; Al 0.89 2.58 -2.55; Al 1.78 -2.07 -2.55; Al -2.69 -0.52 -2.55; O 1.16 1.15 -3.85; O 0.41 -1.59 -3.85; O -1.58 0.44 -3.85"}, "rearranged structure": {"energy_over_the_lowest_site_eV": -0.071, "nearest_neighbours_A": "2 O at 2.03, 1 O at 2.17", "height_over_the_clean_slab's_outermost_atom_A": 0.99, "most_displaced_atom_of_the_slab": "Al, by 3.08 Å, with its neighbours 1 O at 1.90, 1 O at 1.96, 1 O at 2.00, 1 Al at 2.68, 1 Al at 2.81, 1 Y at 2.98 Å", "adatom's_Bader_charge_e": 2.08, "adatom's_Hirshfeld_moment_muB": 0.16, "cell's_moment_muB": 1.0, "highest_filled_and_lowest_empty_level_at_the_sampled_k_points_from_the_vacuum_eV": {"r²SCAN+rVV10": [-3.5, -1.98]}, "atoms_around_the_adatom_A": "Y 0.00 0.00 0.00; O -1.18 -1.18 -1.15; O -0.17 1.67 -1.15; O 1.67 -0.77 -1.14; Al 1.95 -2.24 0.19; O -2.76 0.89 -1.08; O 2.39 1.94 -1.07; Al -1.68 2.01 -2.02; Al 2.77 0.43 -1.96; O 0.82 -3.12 -1.15; Al -0.76 -2.68 -2.00; Al -2.54 -0.60 -2.28; Al 1.00 2.52 -2.28; O -1.42 0.57 -3.29; O 1.42 0.90 -3.26; O 0.31 -1.71 -3.33; Al 1.86 -2.16 -2.49; Al 0.09 -0.06 -4.14; O -3.73 -1.53 -1.11"}}, "clean_surface": {"band_edges_on_a_Γ_centred_3x3_mesh_from_the_vacuum_eV": {"r²SCAN+rVV10": [-6.64, -1.28], "HSE06+D3(BJ)": [-7.36, -1.19]}, "the_same_at_the_k_points_of_the_adatom's_runs,_which_can_miss_the_edges": {"r²SCAN+rVV10": [-6.65, -1.28], "HSE06+D3(BJ)": [-7.36, -1.19]}}, "free_atom": {"moment_muB": {"r²SCAN+rVV10": 1.0, "rev-vdW-DF2": 1.0, "PBEsol": 1.0, "HSE06+D3(BJ)": 1.0}}, "notes_on_the_results": {"doubts": ["The search met a structure in which the atom has gone beneath the surface, or displaced or reacted with its atoms, and which is 0.07 eV lower in r²SCAN+rVV10. So any barriers are those of a metastable adatom, and the barrier to that structure, which wasn't calculated, may be lower."]}, "run_times": ["r²SCAN+rVV10 relaxation of a clean slab (140 atoms): 122 s on 16 vCPUs (AMD EPYC).", "search for sites and paths on the learned potential PET-MAD-S v1.6.0 (141 atoms): 388 s on 16 vCPUs (AMD EPYC).", "r²SCAN+rVV10 single points that steer the search in the DFT code, 22 runs (141 atoms): 11 to 26 s each on one H100.", "search for sites and paths on the learned potential PET-OMat-S v1.0.0, corrected to the DFT points so far, 5 runs (141 atoms): 10,874 to 25,118 s each on 16 vCPUs (AMD EPYC, Intel Xeon).", "r²SCAN+rVV10 points that settle a minimum, and its search for lower states, in the DFT code, 5 runs (141 atoms): 52 to 181 s each on one H100.", "r²SCAN+rVV10 points that settle a saddle, and its search for lower states, in the DFT code, 5 runs (141 atoms): 60 to 196 s each on one H100.", "r²SCAN+rVV10 single point of a clean slab, with the search for lower states, in the DFT code (140 atoms): 86 s on 16 vCPUs (AMD EPYC).", "r²SCAN+rVV10 states of a free atom in the DFT code (1 atoms): 90 s on 8 vCPUs (AMD EPYC).", "r²SCAN+rVV10 single point of a clean slab, for its band edges, in the DFT code (140 atoms): 7 s on one H200.", "rev-vdW-DF2 relaxation of a clean slab, 2 runs (140 atoms): 38 to 156 s each on 16 vCPUs (AMD EPYC).", "rev-vdW-DF2 single point of a clean slab, with the search for lower states, in the DFT code (140 atoms): 111 s on 16 vCPUs (AMD EPYC).", "rev-vdW-DF2 states of a free atom in the DFT code (1 atoms): 54 s on 8 vCPUs (AMD EPYC 9755).", "rev-vdW-DF2 points that settle a minimum, and its search for lower states, in the DFT code (141 atoms): 31 s on one H100.", "PBEsol relaxation of a clean slab, 2 runs (140 atoms): 20 to 128 s each on 16 vCPUs (AMD EPYC).", "PBEsol single point of a clean slab, with the search for lower states, in the DFT code (140 atoms): 84 s on 16 vCPUs (AMD EPYC).", "PBEsol states of a free atom in the DFT code (1 atoms): 20 s on 8 vCPUs (AMD EPYC 9755).", "PBEsol points that settle a minimum, and its search for lower states, in the DFT code (141 atoms): 119 s on one H100.", "HSE06+D3(BJ) single point of a clean slab, with the search for lower states, in the DFT code (140 atoms): 36 s on one H200.", "HSE06+D3(BJ) states of a free atom in the DFT code (1 atoms): 75 s on 8 vCPUs (Intel Xeon 6975P-C).", "HSE06+D3(BJ) single point of a clean slab, for its band edges, in the DFT code (140 atoms): 9 s on one H200.", "HSE06+D3(BJ) single points, with the search for lower states, in the DFT code (141 atoms): 37 s on one H100."]}